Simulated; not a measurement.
{"formula": "InGaSb2", "space_group": "P-4m2", "property": "vacancy", "of": {"defect": "Ga vacancy", "charge": 0}, "method": {"name": "r²SCAN+rVV10 supercell, relaxed in a fixed cell", "program": "dft", "known_error": "In 25 pure metals the vacancy's energy was 0.3 eV from the measured one on average and up to 1.1 eV off, and five vacancies other than O's in compounds with a gap were 0.2 to 1.1 eV too low; no alloy or metallic compound was checked, and of magnetic compounds only two oxides, whose O vacancies were 0.3 and 0.9 eV too high."}, "notes": ["It is in a supercell of 48 atoms that repeats every 11.8 Å.", "In the compound the chemical potential of Ga is at most its element's, and wherever it is lower, the vacancy costs less by as much.", "This functional tends to spread holes that may really be localised, with a distortion and a deep level, and no starting structure was made to localise a single one.", "Only the neutral defect was calculated, though in a crystal with a gap a charged one may cost less.", "The values leave out spin–orbit coupling."], "caution": "The crystal's structure or ground state is in some doubt; see the notes after the results.", "values": {"formation_energy_with_its_atom_put_in_its_element_eV": 1.92, "the_same_with_no_atom_moved_eV": 2.63, "element_as": "α-Ga (space group Cmce)", "change_of_net_moment_muB": null}, "structure": {"cell": {"a": 4.455, "c": 6.346}, "sites": [["In", "1a", 0, 0, 0], ["Ga", "1c", 0.5, 0.5, 0.5], ["Sb", "2g", 0, 0.5, 0.2674]], "relaxed_in": "r²SCAN+rVV10", "starting_structure": "a calculated one from the Materials Project"}, "ground_state": {"method": "r²SCAN+rVV10", "program": "dft", "energy_above_hull_meV_per_atom": 17, "magnetic_order": "none"}, "notes_on_the_results": {"notes": ["Relaxing moves the nearest atoms: 4 Sb by 0.32 Å inwards.", "Its cell was run without spin, so no moment was looked for. The crystal's gap in r²SCAN+rVV10 is 0.09 eV, and the vacancy leaves 3.0 holes in the valence band or near it. Electrons or holes crowd the band of so small a cell, and an estimate of that, 0.42 eV, has been taken off the energy. Even so, the vacancy's energy can lie 0.5 eV from a lone one's.", "A learned potential (PET-OMat) gave DFT its first guess, and found no other low minimum by pushing the atoms around this vacancy. From the undistorted crystal, DFT reached the same energy. Three further starting structures for DFT had a new bond between two of the vacancy's anions, or one anion moved into the empty site. Those gave no clearly lower form. Also relaxed: the same site from a starting structure with an anion in the empty site, 0.67 eV higher (its largest move is Sb's 2.43 Å, its shortest new contact is Sb–Sb at 2.86 Å and its highest filled level lies about 0.0 eV above the valence band).", "The remaining notes are on the crystal's structure and ground state.", "Another structure of this formula, one from Alexandria in space group I-42d, lies 11 meV per atom below the crystal.", "In r²SCAN+rVV10, a gap as narrow as this crystal's is often half the real one, or less."]}, "run_times": {"this_property": ["The learned potential PET-OMat, relaxations of a supercell with a vacancy (47 atoms, 1 defect position): 32 s on 16 vCPUs (Intel Xeon).", "r²SCAN+rVV10 relaxation in a fixed cell, 6 runs (12 k-points): from 58 s (48 atoms, 4 steps) to 2.4 min (47 atoms, 12 steps) on 16 vCPUs (Intel Xeon), summing to 10 min.", "r²SCAN+rVV10 single point, 2 runs (4 atoms): 9 s (144 k-points) and 76 s (1,344 k-points) on 4 vCPUs (Intel Xeon 6975P-C).", "r²SCAN+rVV10 single point, 2 runs (47 atoms): 38 s (12 k-points) and 5.6 min (112 k-points) on 16 vCPUs (Intel Xeon).", "Together these used 4.7 vCPU-hours.", "Its runs, timed or not, include those on the perfect crystal, but not any shared ones behind its element's energy."]}}